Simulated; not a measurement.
{"formula": "Ca3Pt2Ge2", "space_group": "Pbcm", "property": "electric field gradients and quadrupole couplings", "method": {"name": "r²SCAN", "program": "dft", "known_error": "These runs use's own PAW data, which differ from the ground state's."}, "notes": ["The gradients are for atoms at rest. Vzz is the tensor's principal value of largest size. A coupling is the size of eQVzz/h, for the isotope's tabulated quadrupole moment Q (Stone, IAEA, INDC(NDS)-0833, 2021). A site's number counts its element's sites in the structure's order.", "Spin–orbit coupling is left out, which can move the gradients at and beside Pt. In our tests it moved some heavy elements' by next to nothing, and Bi's in Bi₂Se₃ by over half.", "We haven't compared a gradient at Pt with measurement, so the known error doesn't cover it."], "caution": "Some of these results are doubtful; see the notes after them.", "structure": {"cell": {"a": 5.619, "b": 8.152, "c": 13.397}, "sites": [["Ca", "4d", 0.1407, 0.2466, 0.25], ["Ca", "8e", 0.3646, 0.6144, 0.6038], ["Pt", "8e", 0.1261, 0.5309, 0.0896], ["Ge", "4c", 0.124, 0.25, 0], ["Ge", "4d", 0.3495, 0.5943, 0.25]], "relaxed_in": "r²SCAN", "starting_structure": "a calculated one from the Alexandria database"}, "values": {"sites": {"Ca1": {"Vzz_1e21_V_per_m2": 2.16, "asymmetry": 0.97, "isotope": "43Ca", "quadrupole_coupling_size_MHz": 2.13, "highest_NQR_line_MHz": 0.411}, "Ca2": {"Vzz_1e21_V_per_m2": -3.01, "asymmetry": 0.85, "isotope": "43Ca", "quadrupole_coupling_size_MHz": 2.97, "highest_NQR_line_MHz": 0.587}, "Pt": {"Vzz_1e21_V_per_m2": 41.1, "asymmetry": 0.37, "Vzz_axis": "at 88° to its shortest bond (to Ge)"}, "Ge1": {"Vzz_1e21_V_per_m2": 3.22, "asymmetry": 0.88, "isotope": "73Ge", "quadrupole_coupling_size_MHz": 15.3, "highest_NQR_line_MHz": 2.38}, "Ge2": {"Vzz_1e21_V_per_m2": -3.09, "asymmetry": 0.86, "isotope": "73Ge", "quadrupole_coupling_size_MHz": 14.7, "highest_NQR_line_MHz": 2.29}}}, "ground_state": {"method": "r²SCAN", "program": "dft", "energy_above_hull_meV_per_atom": 0, "magnetic_order": "none"}, "notes_on_the_results": {"notes": ["By Löwdin's projections in the DFT code, Pt's d orbitals hold 9.07 electrons, and dxy + dx²−y² − (dxz + dyz)/2 − dz² is −0.17, with z along the axis of Vzz. These counts move charge from anions to cations, so they compare only between sites with like neighbours, and to about 0.03 electron. A positive imbalance makes Vzz more positive, but uneven p orbitals, which aren't counted, often outweigh it.", "The gradient at Pt is what is left of large parts that cancel.", "At Ca1, Ca2, Ge1 and Ge2, a coarser mesh of k-points may change the gradient by up to a quarter, or by 0.04 × 10²¹ V/m² where it is small.", "Where the asymmetry is near 1, Vzz's sign and axis say little."]}, "run_times": {"this_property": ["r²SCAN single point with electric field gradients (28 atoms, 168 k-points): 2.3 min on 4 vCPUs (Intel Xeon).", "r²SCAN single point with electric field gradients on a coarser k-mesh as a check (28 atoms, 108 k-points): 1.8 min on 4 vCPUs (Intel Xeon).", "r²SCAN single point (28 atoms, 150 k-points): 62 s on 16 vCPUs (Intel Xeon).", "Together these used 33 vCPU-minutes."]}}